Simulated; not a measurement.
{"material": "amorphous Al₂Zr₂O₇ on monolayer WS₂", "family": "amorphous insulators on monolayer channels", "design": {"channel": "WS2", "host": "Al", "guest": "Zr", "share": 0.5, "nitrogen": 0}, "what": "one periodic stack of amorphous Al₂Zr₂O₇ and monolayer WS₂, with two interfaces", "formula": "Al22W12Zr22H8O81S24", "method": "A stack is periodic, with one perfect trigonal prismatic sheet of 12 formula units between the two faces of a film of the insulator. The film was melted and quenched alone by the learned potential PET-MAD, with every mass set to 25 u, and four hydrogens on each face, which extra anions balance (two H₂O in an oxide). Restraints kept it within 21 Å, the anions apart, and each hydrogen on an anion near its face. That potential, with D3's dispersion, laid the sheet on the film and set the stack's height. Then r²SCAN+rVV10 relaxed its atoms for up to about eight steps at Γ, and r²SCAN at one other k-point lined up the sheet and the film's middle by the potentials at their atoms. The insulator's edges are medians over 6 cells of the glass alone, which PET-MAD quenched and r²SCAN relaxed. They are from PBE0 with 1/ε∞ of exact exchange, in one snapshot of PET-MAD's zero-point and 300 K vibrations. The sheet is cut from the 2H crystal, as r²SCAN+rVV10 relaxes that. Its edges are the free sheet's in HSE06, each moved as spin–orbit coupling moves r²SCAN's. The code is our DFT code, but for the crystal, the spin–orbit shifts and the glass's ε∞, which are VASP's.", "check_against_measurements": {"summary": "This method failed its check, against 20 barriers for holes by photoemission on MoS₂ and WS₂ of one or more layers. A change of insulator was 1.31 eV off (root mean square), where 0.5 was allowed and predicting no change gives 1.28. The values were 1.0 eV off, and the worst, one each of TiO₂ and ZnO, 2.5 eV. Three changes of channel on silica were 0.95 eV off, against 0.57. Six conduction edges by internal photoemission were from 0.4 eV too low to 1.4 eV too high. These figures are from before hydrogen was tethered to the anions in the melt. The channel's gap, which the barrier for electrons subtracts, is unchecked, as are the density, the permittivity and the bonds.", "properties": {}}, "caveats": ["The barriers rest on the dipoles of the film's faces, which the potential and the assumed amount of hydrogen set, and the standard errors leave that out. The potential feels no long-range field, and nothing keeps a film unpolarised. So a stack's barriers are for the film's middle, between faces whose own can differ by 2 eV. An insulator that is grown on a sheet may meet it quite differently, and its screening of the sheet's gap isn't included.", "A stack has a gap if r²SCAN gives it over 0.3 eV at its one k-point. The others are averaged in, and the mean is unsound if they are the majority.", "By our own rule, a cell is partly crystallised if its cations' strongest Bragg peak is over half a perfect crystal's. Glassy ones have 0.15 to 0.4 of it, and some lie between.", "The hybrid's gaps of these glasses can miss those of real films by about 2 eV either way. Silica's is 9.9 eV against a measured 8.9 (Afanas'ev and Stesmans, 2000).", "The quick quench leaves defects in some films, such as molecules of water, or silicon with under four anions."], "against_photoemission": "This very pair wasn't compared. In the check's Al₂O₃ on monolayer WS₂, the barrier for holes is 0.32 eV above one group's measured value. In the check's ZrO₂ on monolayer WS₂, the barrier for holes is 0.57 eV below one group's measured value. This design may miss by another amount.", "this_stack": {"electron_barrier_ev": 2.136, "hole_barrier_ev": 2.104, "r2scan_gap_at_one_k_point_ev": 2.443}, "mean_of_all_stacks": {"electron_barrier_ev": 1.801, "hole_barrier_ev": 2.442, "percent_with_a_gap": 100.0}, "partly_crystallised": false, "strongest_bragg_peak_of_the_cations": 0.154, "closest_pair_across_without_hydrogen": {"atoms": "S–O", "angstrom": 2.78}, "hydrogens_on_no_anion": 0, "oxygens_with_two_or_more_hydrogens": 0, "quench_ps": 14.7, "structure_from_learned_potential": {"lattice_angstrom": [[10.97, 0.0, 0.0], [-5.485, 9.5, 0.0], [0.0, 0.0, 23.623]], "sites_fractional": [["W", 0.1549, 0.6722, 0.0644], ["S", 0.8214, 0.3382, 0.9977], ["S", 0.8208, 0.339, 0.1296], ["W", 0.3205, 0.006, 0.0648], ["S", 0.9892, 0.6723, 0.9977], ["S", 0.9868, 0.6711, 0.1293], ["W", 0.1539, 0.1716, 0.0642], ["S", 0.821, 0.839, 0.9981], ["S", 0.8208, 0.8375, 0.1306], ["W", 0.3208, 0.5051, 0.0641], ["S", 0.9873, 0.1712, 0.9983], ["S", 0.9882, 0.1724, 0.1309], ["W", 0.4886, 0.839, 0.0654], ["S", 0.1546, 0.5057, 0.9983], ["S", 0.1545, 0.5055, 0.1305], ["W", 0.4872, 0.339, 0.063], ["S", 0.1547, 0.005, 0.9982], ["S", 0.1534, 0.0047, 0.1307], ["W", 0.6543, 0.6719, 0.0641], ["S", 0.3196, 0.3387, 0.9973], ["S", 0.3215, 0.3388, 0.1296], ["W", 0.8213, 0.0049, 0.0648], ["S", 0.4871, 0.673, 0.9984], ["S", 0.4875, 0.6709, 0.1305], ["W", 0.6544, 0.1719, 0.064], ["S", 0.3232, 0.841, 0.0005], ["S", 0.3208, 0.8392, 0.1312], ["W", 0.8206, 0.5049, 0.0635], ["S", 0.4872, 0.1707, 0.9977], ["S", 0.4871, 0.1734, 0.129], ["W", 0.9872, 0.8386, 0.064], ["S", 0.655, 0.5062, 0.9972], ["S", 0.6539, 0.5041, 0.1296], ["W", 0.988, 0.3381, 0.0643], ["S", 0.6542, 0.0044, 0.9987], ["S", 0.6548, 0.0067, 0.131], ["O", 0.6223, 0.2138, 0.6348], ["Al", 0.0553, 0.8536, 0.3235], ["Al", 0.5761, 0.6438, 0.3745], ["Zr", 0.7936, 0.3412, 0.4853], ["O", 0.0879, 0.7686, 0.2574], ["Zr", 0.5361, 0.0278, 0.4514], ["O", 0.6085, 0.7975, 0.7365], ["O", 0.0287, 0.7611, 0.5927], ["O", 0.8982, 0.0838, 0.391], ["O", 0.3619, 0.5714, 0.7199], ["Zr", 0.8875, 0.2623, 0.3593], ["O", 0.9807, 0.6345, 0.8408], ["O", 0.5349, 0.347, 0.2996], ["O", 0.7229, 0.1848, 0.4215], ["O", 0.4486, 0.2005, 0.8068], ["O", 0.828, 0.5142, 0.2361], ["O", 0.0561, 0.5126, 0.5971], ["O", 0.8038, 0.5191, 0.6463], ["Zr", 0.4386, 0.8092, 0.7054], ["O", 0.5907, 0.783, 0.3258], ["O", 0.8288, 0.4843, 0.546], ["O", 0.5653, 0.2265, 0.5115], ["Zr", 0.2903, 0.4088, 0.4282], ["O", 0.4017, 0.5079, 0.3425], ["Zr", 0.1201, 0.5888, 0.3963], ["O", 0.3088, 0.9778, 0.4645], ["Al", 0.6293, 0.3722, 0.3738], ["O", 0.0377, 0.4708, 0.298], ["O", 0.7587, 0.3507, 0.3337], ["Al", 0.4469, 0.816, 0.3307], ["O", 0.4725, 0.6851, 0.8364], ["Zr", 0.8032, 0.6542, 0.5783], ["Al", 0.3605, 0.0566, 0.7641], ["O", 0.0596, 0.5588, 0.7018], ["O", 0.6082, 0.1981, 0.2397], ["O", 0.2778, 0.6656, 0.3289], ["Al", 0.7619, 0.8642, 0.6935], ["O", 0.7026, 0.9673, 0.4783], ["O", 0.248, 0.7282, 0.8945], ["O", 0.9549, 0.285, 0.6606], ["O", 0.1809, 0.4685, 0.843], ["Zr", 0.8412, 0.3593, 0.6189], ["O", 0.2257, 0.4034, 0.5988], ["O", 0.8646, 0.8037, 0.846], ["O", 0.9312, 0.0655, 0.5407], ["O", 0.2775, 0.72, 0.7779], ["Al", 0.5538, 0.6512, 0.5179], ["O", 0.8998, 0.7679, 0.4976], ["O", 0.1403, 0.8228, 0.6867], ["Al", 0.3963, 0.8242, 0.5824], ["O", 0.7183, 0.4493, 0.4404], ["O", 0.5934, 0.52, 0.5451], ["Al", 0.6948, 0.3706, 0.2669], ["O", 0.8125, 0.1185, 0.2955], ["Al", 0.5047, 0.6147, 0.7694], ["O", 0.0479, 0.6778, 0.4505], ["O", 0.7082, 0.7877, 0.5511], ["Al", 0.3678, 0.345, 0.3038], ["O", 0.9793, 0.6648, 0.3462], ["O", 0.8886, 0.6501, 0.7505], ["O", 0.6883, 0.4538, 0.8414], ["O", 0.9253, 0.9834, 0.7334], ["O", 0.1447, 0.3531, 0.4955], ["Zr", 0.2107, 0.5384, 0.5378], ["O", 0.1785, 0.9336, 0.7888], ["Zr", 0.1956, 0.9966, 0.6367], ["O", 0.3108, 0.1835, 0.2578], ["O", 0.9415, 0.9059, 0.2932], ["Zr", 0.8037, 0.9453, 0.3272], ["Zr", 0.2369, 0.0769, 0.4139], ["O", 0.5263, 0.9819, 0.5394], ["O", 0.1045, 0.1224, 0.6351], ["O", 0.2552, 0.5847, 0.4492], ["Al", 0.101, 0.6747, 0.6379], ["Al", 0.7391, 0.5736, 0.7053], ["Al", 0.9752, 0.586, 0.2779], ["O", 0.4261, 0.2455, 0.5959], ["O", 0.5016, 0.5888, 0.446], ["O", 0.1006, 0.1049, 0.4623], ["Al", 0.5395, 0.3769, 0.7903], ["O", 0.3494, 0.2984, 0.4868], ["Zr", 0.8555, 0.6683, 0.4161], ["Zr", 0.0113, 0.9613, 0.8056], ["O", 0.2615, 0.3986, 0.2579], ["Zr", 0.0962, 0.7126, 0.7613], ["O", 0.4128, 0.4308, 0.8004], ["Zr", 0.1717, 0.4599, 0.6722], ["O", 0.6753, 0.5579, 0.3617], ["O", 0.2355, 0.9794, 0.3353], ["O", 0.1716, 0.0208, 0.5517], ["O", 0.7554, 0.7159, 0.6608], ["O", 0.9525, 0.4139, 0.4274], ["O", 0.4203, 0.6726, 0.5485], ["Zr", 0.1275, 0.8331, 0.5106], ["Zr", 0.7201, 0.9855, 0.5676], ["Al", 0.8135, 0.6345, 0.8196], ["O", 0.6576, 0.5998, 0.7732], ["O", 0.8152, 0.0075, 0.6474], ["Al", 0.9812, 0.1384, 0.6797], ["Zr", 0.1421, 0.1944, 0.547], ["Al", 0.2917, 0.6486, 0.8419], ["O", 0.488, 0.1774, 0.3848], ["O", 0.586, 0.3929, 0.7147], ["O", 0.1231, 0.2834, 0.7275], ["Zr", 0.4305, 0.1006, 0.3024], ["O", 0.7986, 0.2205, 0.5538], ["O", 0.4612, 0.8783, 0.3993], ["Al", 0.2155, 0.4892, 0.3089], ["Al", 0.4989, 0.2577, 0.6655], ["O", 0.2904, 0.2576, 0.3696], ["Al", 0.4938, 0.3383, 0.5299], ["O", 0.7587, 0.7937, 0.4034], ["O", 0.5468, 0.878, 0.63], ["O", 0.2376, 0.7462, 0.5378], ["O", 0.2815, 0.7001, 0.6412], ["O", 0.3402, 0.1289, 0.6982], ["O", 0.4608, 0.946, 0.2854], ["O", 0.0306, 0.8929, 0.4005], ["Zr", 0.2047, 0.3274, 0.8052], ["Al", 0.5044, 0.1188, 0.5762], ["O", 0.129, 0.3829, 0.37], ["O", 0.3551, 0.9689, 0.6071], ["Zr", 0.8846, 0.9626, 0.4616], ["O", 0.4517, 0.9741, 0.7406], ["O", 0.0953, 0.1428, 0.8434], ["H", 0.082, 0.7979, 0.2195], ["H", 0.6561, 0.1442, 0.2393], ["H", 0.2116, 0.1193, 0.2528], ["H", 0.212, 0.3497, 0.2241], ["H", 0.5475, 0.7787, 0.8447], ["H", 0.7103, 0.3945, 0.8639], ["H", 0.0309, 0.6546, 0.8764], ["H", 0.2863, 0.8283, 0.8938]]}, "structure_after_r2scan": {"lattice_angstrom": [[10.97, 0.0, 0.0], [-5.485, 9.5, 0.0], [0.0, 0.0, 23.623]], "sites_fractional": [["W", 0.1185, 0.7112, 0.0592], ["S", 0.7851, 0.3776, 0.9915], ["S", 0.784, 0.3757, 0.1237], ["W", 0.2851, 0.0458, 0.0597], ["S", 0.9525, 0.7112, 0.9923], ["S", 0.9508, 0.7106, 0.1251], ["W", 0.1175, 0.2103, 0.0583], ["S", 0.7849, 0.8768, 0.9922], ["S", 0.7853, 0.8781, 0.1253], ["W", 0.2848, 0.5448, 0.0587], ["S", 0.9517, 0.2107, 0.9916], ["S", 0.9514, 0.2109, 0.1249], ["W", 0.4516, 0.8773, 0.0591], ["S", 0.1182, 0.5449, 0.9925], ["S", 0.1176, 0.5435, 0.1255], ["W", 0.4524, 0.3779, 0.0584], ["S", 0.1186, 0.0439, 0.9923], ["S", 0.1174, 0.0447, 0.1257], ["W", 0.6185, 0.7107, 0.0592], ["S", 0.285, 0.3778, 0.9921], ["S", 0.2846, 0.3769, 0.1242], ["W", 0.7853, 0.0441, 0.0583], ["S", 0.4525, 0.7112, 0.9928], ["S", 0.4515, 0.7105, 0.1256], ["W", 0.6177, 0.2102, 0.0578], ["S", 0.2849, 0.8804, 0.9942], ["S", 0.2855, 0.8785, 0.126], ["W", 0.785, 0.5439, 0.0585], ["S", 0.4504, 0.2105, 0.9919], ["S", 0.4535, 0.2125, 0.125], ["W", 0.9518, 0.8778, 0.0588], ["S", 0.6187, 0.5449, 0.9921], ["S", 0.6189, 0.5437, 0.1254], ["W", 0.9518, 0.3773, 0.0583], ["S", 0.6175, 0.0426, 0.9919], ["S", 0.6191, 0.0445, 0.1245], ["O", 0.6313, 0.2016, 0.6367], ["Al", 0.0655, 0.8415, 0.3246], ["Al", 0.5868, 0.6333, 0.3768], ["Zr", 0.8045, 0.3306, 0.4865], ["O", 0.0943, 0.7563, 0.2573], ["Zr", 0.5452, 0.0168, 0.4531], ["O", 0.6181, 0.7863, 0.7376], ["O", 0.039, 0.7492, 0.594], ["O", 0.9071, 0.072, 0.3929], ["O", 0.3711, 0.5605, 0.7219], ["Zr", 0.8954, 0.2494, 0.3608], ["O", 0.9934, 0.6265, 0.8433], ["O", 0.5425, 0.3363, 0.302], ["O", 0.7312, 0.1744, 0.4228], ["O", 0.4617, 0.1887, 0.8082], ["O", 0.8341, 0.505, 0.2376], ["O", 0.0642, 0.5008, 0.5986], ["O", 0.8174, 0.5102, 0.6482], ["Zr", 0.4481, 0.7975, 0.7066], ["O", 0.5997, 0.7723, 0.3283], ["O", 0.8357, 0.4718, 0.5474], ["O", 0.5754, 0.2159, 0.5131], ["Zr", 0.301, 0.3992, 0.4296], ["O", 0.4138, 0.4963, 0.3466], ["Zr", 0.1307, 0.5788, 0.3981], ["O", 0.3187, 0.9686, 0.4666], ["Al", 0.6385, 0.3611, 0.3753], ["O", 0.0441, 0.4584, 0.2978], ["O", 0.7632, 0.3347, 0.3336], ["Al", 0.456, 0.8061, 0.3317], ["O", 0.4854, 0.6732, 0.8381], ["Zr", 0.8144, 0.6435, 0.5796], ["Al", 0.3703, 0.0451, 0.7656], ["O", 0.0712, 0.5479, 0.7039], ["O", 0.6057, 0.1906, 0.2363], ["O", 0.2871, 0.6545, 0.3297], ["Al", 0.7717, 0.8532, 0.6951], ["O", 0.7111, 0.9583, 0.4798], ["O", 0.2793, 0.7342, 0.897], ["O", 0.9641, 0.2734, 0.6622], ["O", 0.1946, 0.462, 0.8464], ["Zr", 0.8498, 0.347, 0.6206], ["O", 0.235, 0.3924, 0.6005], ["O", 0.8742, 0.7932, 0.8477], ["O", 0.9405, 0.0561, 0.5423], ["O", 0.2882, 0.7097, 0.7804], ["Al", 0.5644, 0.6408, 0.5198], ["O", 0.9108, 0.758, 0.4993], ["O", 0.1477, 0.8102, 0.6884], ["Al", 0.4054, 0.8133, 0.5841], ["O", 0.729, 0.438, 0.4414], ["O", 0.6039, 0.5098, 0.5469], ["Al", 0.7005, 0.3593, 0.2673], ["O", 0.8222, 0.1067, 0.2972], ["Al", 0.5152, 0.6033, 0.7708], ["O", 0.0575, 0.666, 0.4524], ["O", 0.7196, 0.7787, 0.5516], ["Al", 0.3761, 0.3347, 0.3066], ["O", 0.9891, 0.6526, 0.3473], ["O", 0.8991, 0.6382, 0.7525], ["O", 0.6994, 0.4431, 0.8431], ["O", 0.9355, 0.9719, 0.735], ["O", 0.1536, 0.3417, 0.4969], ["Zr", 0.2207, 0.5275, 0.5398], ["O", 0.1887, 0.9229, 0.7902], ["Zr", 0.2037, 0.9842, 0.6387], ["O", 0.3172, 0.1735, 0.2601], ["O", 0.953, 0.8958, 0.2945], ["Zr", 0.8139, 0.9341, 0.3282], ["Zr", 0.2463, 0.0652, 0.4148], ["O", 0.5348, 0.9708, 0.5413], ["O", 0.1149, 0.1122, 0.6372], ["O", 0.264, 0.5734, 0.4511], ["Al", 0.1085, 0.6619, 0.6398], ["Al", 0.75, 0.563, 0.7069], ["Al", 0.9822, 0.5741, 0.2787], ["O", 0.4376, 0.2358, 0.5974], ["O", 0.5117, 0.5787, 0.4484], ["O", 0.1101, 0.0903, 0.4644], ["Al", 0.5505, 0.3654, 0.7921], ["O", 0.3599, 0.2889, 0.4883], ["Zr", 0.8663, 0.6582, 0.4175], ["Zr", 0.0218, 0.9505, 0.8076], ["O", 0.2741, 0.3917, 0.2604], ["Zr", 0.1072, 0.7017, 0.7631], ["O", 0.4224, 0.4181, 0.8013], ["Zr", 0.1815, 0.4484, 0.6742], ["O", 0.6868, 0.5481, 0.3635], ["O", 0.2457, 0.9669, 0.3362], ["O", 0.1814, 0.0097, 0.5542], ["O", 0.7654, 0.7048, 0.6622], ["O", 0.9614, 0.4034, 0.4281], ["O", 0.4302, 0.6613, 0.5502], ["Zr", 0.1382, 0.823, 0.512], ["Zr", 0.7289, 0.975, 0.5695], ["Al", 0.8242, 0.6239, 0.8215], ["O", 0.6681, 0.5886, 0.7745], ["O", 0.8255, 0.9967, 0.6491], ["Al", 0.9915, 0.1277, 0.6818], ["Zr", 0.1509, 0.1829, 0.5486], ["Al", 0.3072, 0.6419, 0.8444], ["O", 0.4951, 0.1665, 0.3867], ["O", 0.5977, 0.3815, 0.7164], ["O", 0.1319, 0.2735, 0.7298], ["Zr", 0.4399, 0.0903, 0.3037], ["O", 0.8082, 0.2095, 0.5552], ["O", 0.4675, 0.8692, 0.4], ["Al", 0.2188, 0.4774, 0.3092], ["Al", 0.5085, 0.246, 0.6674], ["O", 0.2939, 0.2447, 0.3713], ["Al", 0.5045, 0.3282, 0.5312], ["O", 0.7689, 0.7828, 0.4055], ["O", 0.557, 0.8662, 0.6313], ["O", 0.248, 0.7354, 0.539], ["O", 0.2905, 0.6888, 0.6423], ["O", 0.3491, 0.118, 0.6999], ["O", 0.4732, 0.9377, 0.2862], ["O", 0.0413, 0.8797, 0.4014], ["Zr", 0.2145, 0.3193, 0.8076], ["Al", 0.513, 0.1076, 0.5777], ["O", 0.1379, 0.3736, 0.3711], ["O", 0.3645, 0.958, 0.6094], ["Zr", 0.8926, 0.9512, 0.4638], ["O", 0.4602, 0.9621, 0.7411], ["O", 0.106, 0.1333, 0.8443], ["H", 0.0738, 0.782, 0.221], ["H", 0.6479, 0.1322, 0.2314], ["H", 0.2173, 0.1096, 0.2565], ["H", 0.2361, 0.3507, 0.2239], ["H", 0.5632, 0.7632, 0.8489], ["H", 0.7207, 0.385, 0.8669], ["H", 0.041, 0.6501, 0.8793], ["H", 0.3185, 0.8333, 0.8907]]}, "definitions": "The barrier for holes is the channel's valence edge less the insulator's, and that for electrons is the insulator's conduction edge less the channel's. By our own rule, the glass's valence edge passes over one filled level for every 20 anions, which in oxides usually puts it 0.2 to 0.7 eV under the highest, and with nitrogen can put it further. Its conduction edge passes over up to as many empty levels that are spread over fewer than ten atoms.", "run_times": ["r²SCAN and HSE06 on the channel in our DFT code, 2 runs (3 to 12 atoms): 22 to 28 s each on 16 vCPUs (AMD EPYC, Intel Xeon).", "melt, quench and vibrations of the glass with PET-MAD, 6 runs (110 atoms): 1,083 to 4,447 s each on 4 vCPUs (AMD EPYC, Intel Xeon).", "r²SCAN relaxation of the glass in our DFT code, 6 runs (110 atoms): 102 to 348 s each on 16 vCPUs (AMD EPYC, Intel Xeon).", "levels of the glass in our DFT code, once with HSE06 and twice with dielectric-dependent PBE0, 6 runs (110 atoms): 188 to 1,112 s each on 16 vCPUs (AMD EPYC, Intel Xeon).", "melt and quench of the film with PET-MAD, 16 runs (133 atoms): 1,001 to 3,455 s each on 4 vCPUs (AMD EPYC, Intel Xeon).", "relaxation of the sheet on the film with PET-MAD and D3, 16 runs (169 atoms): 273 to 948 s each on 4 vCPUs (AMD EPYC, Intel Xeon).", "r²SCAN+rVV10 relaxation of the stack in our DFT code, 16 runs (169 atoms): 58 to 124 s each on 16 vCPUs (AMD EPYC)."]}